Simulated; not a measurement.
{"formula": "Cs2UW3O12", "space_group": "P2/m", "property": "electric field gradients and quadrupole couplings", "method": {"name": "r²SCAN+U (U = 1 eV on uranium and 3 eV on W)", "program": "dft", "known_error": "In our tests on 74 crystals, none a known magnet or with a U, 83 quadrupole couplings lay typically 10% from the measured ones, but small ones can be far off, and in four salts with nearly degenerate d orbitals Fe's Mössbauer splittings were mostly 1.6 to 3 times too large."}, "notes": ["The gradients are for atoms at rest. Vzz is the tensor's principal value of largest size. A coupling is the size of eQVzz/h, for the isotope's tabulated quadrupole moment Q (Stone, IAEA, INDC(NDS)-0833, 2021). A site's number counts its element's sites in the structure's order.", "Spin–orbit coupling is left out, which can move the gradients at and beside U and W. In our tests it moved some heavy elements' by next to nothing, and Bi's in Bi₂Se₃ by over half.", "We haven't compared a gradient at W1, W2 and W3 with measurement, so the known error doesn't cover it.", "The gradients are those of the magnetic state, whose order, uneven filling of the orbitals or slight distortion can give a site a gradient or an asymmetry that the structure's symmetry forbids. Where it makes a site's atoms differ, the largest is given. An NQR line leaves out the hyperfine field of that order, which would split it.", "The remaining notes are on the crystal's structure and ground state.", "The ground state's moments on uranium are the spins alone, without the orbital moments that spin–orbit coupling brings. The real moments on uranium, and their order, may be quite different, or they may vanish.", "The magnetic orders were compared without spin–orbit coupling, which is strong on W, and can change which is lowest.", "r²SCAN+U can choose the wrong magnetic order, or give one to a crystal that really has none."], "caution": "Some of these results are doubtful; see the notes after them.", "values": {"sites": {"Cs1": {"Vzz_1e21_V_per_m2": 0.34, "asymmetry": 0.34, "isotope": "133Cs", "quadrupole_coupling_size_MHz": 0.028, "highest_NQR_line_MHz": 0.006}, "Cs2": {"Vzz_1e21_V_per_m2": 0.86, "asymmetry": 0.89, "isotope": "133Cs", "quadrupole_coupling_size_MHz": 0.071, "highest_NQR_line_MHz": 0.014}, "U1": {"Vzz_1e21_V_per_m2": null}, "U2": {"Vzz_1e21_V_per_m2": null}, "W1": {"Vzz_1e21_V_per_m2": 14.8, "asymmetry": 0.75}, "W2": {"Vzz_1e21_V_per_m2": -4.88, "asymmetry": 0.73}, "W3": {"Vzz_1e21_V_per_m2": 9.18, "asymmetry": 0.52}, "O1": {"Vzz_1e21_V_per_m2": 3.98, "asymmetry": 0.08, "Vzz_axis": "along b", "isotope": "17O", "quadrupole_coupling_size_MHz": 2.46, "highest_NQR_line_MHz": 0.737}, "O2": {"Vzz_1e21_V_per_m2": 0.67, "asymmetry": 0.94, "Vzz_axis": "at 41° to its shortest bond (to W)", "isotope": "17O", "quadrupole_coupling_size_MHz": 0.412, "highest_NQR_line_MHz": 0.11}, "O3": {"Vzz_1e21_V_per_m2": 1.91, "asymmetry": 0.05, "Vzz_axis": "towards a neighbouring W", "isotope": "17O", "quadrupole_coupling_size_MHz": 1.18, "highest_NQR_line_MHz": 0.355}, "O4": {"Vzz_1e21_V_per_m2": 3.57, "asymmetry": 0.23, "Vzz_axis": "along b", "isotope": "17O", "quadrupole_coupling_size_MHz": 2.21, "highest_NQR_line_MHz": 0.656}, "O5": {"Vzz_1e21_V_per_m2": 1.58, "asymmetry": 0.26, "Vzz_axis": "at 18° to its shortest bond (to W)", "isotope": "17O", "quadrupole_coupling_size_MHz": 0.981, "highest_NQR_line_MHz": 0.29}, "O6": {"Vzz_1e21_V_per_m2": 3.26, "asymmetry": 0.34, "Vzz_axis": "at 18° to its shortest bond (to W)", "isotope": "17O", "quadrupole_coupling_size_MHz": 2.02, "highest_NQR_line_MHz": 0.592}, "O7": {"Vzz_1e21_V_per_m2": 3.52, "asymmetry": 0.29, "Vzz_axis": "towards a neighbouring W", "isotope": "17O", "quadrupole_coupling_size_MHz": 2.18, "highest_NQR_line_MHz": 0.642}, "O8": {"Vzz_1e21_V_per_m2": 1.87, "asymmetry": 0.27, "Vzz_axis": "at 12° to its shortest bond (to W)", "isotope": "17O", "quadrupole_coupling_size_MHz": 1.16, "highest_NQR_line_MHz": 0.343}}}, "structure": {"cell": {"a": 7.586, "b": 7.351, "c": 10.604, "beta": 92.15}, "sites": [["Cs", "2m", 0.2342, 0, 0.3849], ["Cs", "2n", 0.2597, 0.5, 0.1226], ["U", "1a", 0, 0, 0], ["U", "1h", 0.5, 0.5, 0.5], ["W", "1d", 0.5, 0, 0], ["W", "1f", 0, 0.5, 0.5], ["W", "4o", 0.25, 0.2484, 0.751], ["O", "2m", 0.2292, 0, 0.6928], ["O", "2m", 0.2733, 0, 0.0701], ["O", "2n", 0.2294, 0.5, 0.4296], ["O", "2n", 0.256, 0.5, 0.7984], ["O", "4o", 0.0624, 0.2066, 0.8629], ["O", "4o", 0.0761, 0.3167, 0.6174], ["O", "4o", 0.418, 0.1878, 0.8753], ["O", "4o", 0.4307, 0.294, 0.6323]], "relaxed_in": "r²SCAN+U (U = 1 eV on uranium and 3 eV on W)", "starting_structure": "a calculated one from the Alexandria database"}, "ground_state": {"method": "r²SCAN+U", "program": "dft", "energy_above_hull_meV_per_atom": 19, "magnetic_order": "ferrimagnetic"}, "notes_on_the_results": {"notes": ["In 10²¹ V/m², Vzz comes out as −4.87 (asymmetry 0.87) at U1 and +9.8 (asymmetry 0.50) at U2. That isn't given as a value, since the f shell may be partly filled, and this calculation can't be relied on for which of its orbitals are filled.", "By Löwdin's projections, O1's p orbital along the axis of Vzz holds 1.58 electrons, and the two across it 1.67 each on average; O4's p orbital along the axis of Vzz holds 1.59 electrons, and the two across it 1.67 each on average; O7's p orbital along the axis of Vzz holds 1.58 electrons, and the two across it 1.67 each on average. These counts move charge from anions to cations, so they compare only between sites with like neighbours, and to about 0.03 electron. In our tests an imbalance of under 0.2 electron followed the gradient poorly.", "At Cs1, Cs2, W1, W2 and W3, a coarser mesh of k-points may change the gradient by up to a quarter, or by 0.04 × 10²¹ V/m² where it is small.", "Where the asymmetry is near 1, Vzz's sign and axis say little.", "The remaining notes are on the crystal's structure and ground state.", "The crystal's relaxation began in space group R-3m with 18 atoms in the primitive cell, and didn't keep that symmetry.", "Against the structure on which the magnetic orders were first compared, the lowest one's relaxation shifts atoms by up to 0.08 Å.", "The electrons with a U may settle in several states, and this is the lowest that a search found in this cell. An order of f orbitals can distort a crystal far more here than it really does.", "The ground state's Fermi level lies about 0.4 eV above a gap of about 0.5 eV, with 1 electron between them for every 36 atoms.", "The crystal comes out as a metal with its U, which suits insulators: a U favours moments, and an order of charges or orbitals that would open a gap can be missed."]}, "run_times": {"this_property": ["r²SCAN+U single point with electric field gradients, 2 runs (36 atoms, spin-polarised): 79 s (96 k-points) and 4.2 min (200 k-points) on 16 vCPUs.", "r²SCAN+U single point (36 atoms, 216 k-points, spin-polarised): 3.4 min on 16 vCPUs (AMD EPYC).", "Together these used 2.4 vCPU-hours."]}}